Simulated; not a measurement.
{"formula": "Ba(N3)2", "space_group": "P2_1/m", "property": "orbital make-up of the electronic states", "method": {"name": "r²SCAN, with Löwdin's projections of the states", "program": "our DFT code", "known_error": "In our tests on 61 crystals, our DFT code and VASP agreed within 0.05 eV on a centre and 1 point on a share nine times in ten, but another choice of orbitals often changes a share by 10 to 60% of itself, and typically moves a centre by 0.1 eV, or by 0.3 for an early metal's d and 0.7 for a metal's p."}, "notes": ["Our DFT code projects the states on free atoms' orbitals, made orthogonal by Löwdin's method, and our own script averages over energy, so counts and shares are approximate.", "A shell's centre is the mean energy of the middle 80% of its filled states, over all its element's atoms, and its marks are the means around their 10% and 90% points. Its count includes its share of the bonds, so a formally empty shell has one too.", "What a shell has below the lowest energy that is counted, as in the 2s bands of N, O and F, is left out, so its count can be short.", "Energies are from the valence-band top, and states are counted down to −12 eV, or −17 for Ba 5p. A shell may have gaps between its marks, so its centre is a mean and needn't be a level. Weight in a distant band can pull a mark far out, and the centre too.", "The shares of the highest filled and the lowest empty state are means over any states that are degenerate with them. Those within 0.3 eV can differ, since a flatter band nearby can outweigh that state.", "The rest of the states lies in shells that aren't named, such as most elements' outer s, or in no orbital, as between the atoms. Most metals' empty p shells aren't projected on, so their neighbours' counts and shares take in part of that weight.", "The empty d shell of Ba is projected on for the shares, and not for the counts.", "The d shell of Ba is wide enough to take in part of the neighbours' states, so its weight in the filled states can be too high.", "These states are calculated without spin–orbit coupling, which would split Ba 5p.", "The remaining notes are on the crystal's structure and ground state.", "r²SCAN makes azides too stable beside N₂. So an azide can seem stable though the real one would release energy by giving off N₂.", "The gap in r²SCAN is typically 20 to 30% too narrow, by our tests."], "structure": {"cell": {"a": 5.451, "b": 4.389, "c": 9.634, "beta": 99.24}, "sites": [["Ba", "2e", 0.1722, 0.25, 0.2175], ["N", "2e", 0.1386, 0.25, 0.9032], ["N", "2e", 0.3508, 0.25, 0.8922], ["N", "2e", 0.5615, 0.25, 0.8837], ["N", "2e", 0.7088, 0.25, 0.3341], ["N", "2e", 0.7421, 0.25, 0.4575], ["N", "2e", 0.775, 0.25, 0.5811]], "relaxed_in": "r²SCAN", "starting_structure": "a measured one from the Crystallography Open Database"}, "values": {"filled_shells": {"Ba 5p": {"electrons_per_atom": 6.0, "centre_eV": -11.24, "lower_mark_eV": -11.4, "upper_mark_eV": -9.8}, "N 2p": {"electrons_per_atom": 3.3, "centre_eV": -4.11, "lower_mark_eV": -7.1, "upper_mark_eV": -0.3}}, "shares_within_0.3_eV_of_the_valence_band_top_percent": {"N 2p": 96, "Ba 5d": 2, "the rest": 2}, "shares_within_0.3_eV_of_the_conduction_band_bottom_percent": {"N 2p": 50, "Ba 5d": 42, "the rest": 8}, "shares_of_the_highest_filled_state_percent": {"N 2p": 97, "Ba 5d": 1, "the rest": 2}, "shares_of_the_lowest_empty_state_percent": {"Ba 5d": 45, "N 2p": 45, "the rest": 10}}, "ground_state": {"method": "r²SCAN", "program": "our DFT code", "energy_above_hull_meV_per_atom": 65, "magnetic_order": "none"}, "notes_on_the_results": {"notes": ["The highest energy at which Ba 5p holds most of the states is −11.00 eV, and the next band begins 3.55 eV above that."]}, "run_times": {"this_property": ["Our DFT code, r²SCAN single point with density of states, 2 runs (14 atoms, 90 k-points, 858-point k-mesh for the density of states): 16 to 19 s each on 16 vCPUs (AMD EPYC).", "Of these, the runs added for the analysis of the shells (methods run: r²SCAN) used 5.1 vCPU-minutes.", "Of these, the runs added for the analysis of the band edges (methods run: r²SCAN) used 4.3 vCPU-minutes.", "A calculation may also rest on runs that weren't added for it."]}}